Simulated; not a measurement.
{"formula": "As2TeSe2", "space_group": "R3m", "property": "Pockels effect", "method": {"name": "r²SCAN perturbation theory for χ⁽²⁾, the Raman tensors and the Born charges, and r²SCAN+rVV10 finite displacements for the vibrations at Γ, in a clamped cell at 0 K and at low optical frequency", "program": "The DFT code, with our own scripts for combining those by Veithen, Gonze and Ghosez's formula", "known_error": "In our tests on three crystals whose gaps in r²SCAN are under 1.5 eV, CdSe's r was 0.9 times the measured one, GaAs's 1.4 times, and CuCl's had the wrong sign."}, "notes": ["r is in Voigt's notation, with x along a and z along c. Symmetry gives the entries that aren't listed, and all change sign in the inverted crystal.", "Each largest value is over all polarisations of the light and directions of the field. The field's sense, which isn't given, is the one that makes r positive, and its parts' signs follow that.", "A field E changes the refractive index n by −n³rE/2.", "The values leave out spin–orbit coupling.", "The remaining notes are on the crystal's structure and ground state.", "Without spin–orbit coupling, a narrow gap in r²SCAN+rVV10 of a compound of Sb, Te, Hg or Tl can be too wide as well as too narrow.", "With spin–orbit coupling a gap in r²SCAN+rVV10 is usually too narrow, so it needn't be nearer the real one than the gap without."], "values": {"largest_r_pm_per_V": 17.1, "largest_n3r_pm_per_V": 2568, "largest_n3r_over_the_permittivity_along_the_field_pm_per_V": 26.5, "of_the_largest_r": {"light_polarised": "at θ = 47° from z and φ = 30° from x", "field": "at θ = 77° from z and φ = 30° from x", "electrons_part_pm_per_V": 1.09, "ions_part_pm_per_V": 16.0, "clamped_permittivity_along_the_field": 988.0, "vibrations_that_give_most": [{"frequency_cm-1": 33, "part_pm_per_V": 14.9, "kinetic_energy": "71% on As, 18% on Se and 10% on Te"}]}, "of_the_largest_n3r": {"light_polarised": "at θ = 64° from z and φ = 30° from x", "field": "at θ = 83° from z and φ = 30° from x", "refractive_index": 5.601, "r_pm_per_V": 14.6, "electrons_part_pm_per_V": 0.25, "ions_part_pm_per_V": 14.4, "vibrations_that_give_most": [{"frequency_cm-1": 33, "part_pm_per_V": 11.6, "kinetic_energy": "71% on As, 18% on Se and 10% on Te"}, {"frequency_cm-1": 58, "part_pm_per_V": 2.75, "kinetic_energy": "43% on As, 39% on Se and 18% on Te"}]}, "of_the_largest_n3r_over_the_permittivity": {"light_polarised": "along c", "field": "along c", "refractive_index": 4.232, "r_pm_per_V": 7.75, "electrons_part_pm_per_V": 3.52, "ions_part_pm_per_V": 4.23, "clamped_permittivity_along_the_field": 22.1, "vibrations_that_give_most": [{"frequency_cm-1": 89, "part_pm_per_V": 3.99, "kinetic_energy": "37% on Te, 33% on Se and 30% on As"}, {"frequency_cm-1": 208, "part_pm_per_V": 0.66, "kinetic_energy": "64% on As, 20% on Se and 15% on Te"}]}, "r_pm_per_V": {"r51": -14.8, "r33": -7.75, "r22": 3.47, "r13": -0.25}, "electrons_parts_pm_per_V": {"r51": -1.25, "r33": -3.52, "r22": -1.08, "r13": -0.59}, "ions_parts_pm_per_V": {"r51": -13.6, "r33": -4.23, "r22": 4.55, "r13": 0.34}, "refractive_indices_for_light_polarised": {"across c": 6.183, "along c": 4.232}}, "structure": {"cell": {"a": 3.866, "c": 28.67}, "sites": [["As", "3a", 0, 0, 0], ["As", "3a", 0, 0, 0.214], ["Te", "3a", 0, 0, 0.3909], ["Se", "3a", 0, 0, 0.6059], ["Se", "3a", 0, 0, 0.8313]], "relaxed_in": "r²SCAN+rVV10", "starting_structure": "a calculated one from the Alexandria database"}, "ground_state": {"method": "r²SCAN+rVV10", "program": "dft", "energy_above_hull_meV_per_atom": 21, "magnetic_order": "none"}, "notes_on_the_results": {"notes": ["The electrons' response keeps r²SCAN's own gap, which is about 0.7 eV on its k-mesh, though a mesh can miss the band edges. The cell is clamped, as above its acoustic resonances, so the part that a piezoelectric strain adds is left out.", "An assumed error of 0.06 eV/Å² in the force constants could change the largest r by about 2.90 pm/V.", "An assumed error of 0.06 eV/Å² in the force constants could change the r in the largest n³r by about 2.36 pm/V."]}, "run_times": {"this_property": ["r²SCAN DFPT Raman tensors and χ⁽²⁾ with their ground state (5 atoms, 6×6×6 k-mesh, 22×22×22 k-mesh for the density and further k-points of its own for the field's response): 13 min on 16 vCPUs (AMD EPYC).", "r²SCAN+rVV10 finite-difference Γ-point phonons with their ground state, 2 runs (5 atoms): 66 s (432 k-points) and 2.4 min (1,350 k-points) on 16 vCPUs (AMD EPYC).", "r²SCAN DFPT permittivity and Born charges with their ground state (5 atoms, 432 k-points, 2,000-point k-mesh for the density and further k-points of its own for the field's response): 56 s on 16 vCPUs (AMD EPYC).", "Together these used 4.6 vCPU-hours."]}}